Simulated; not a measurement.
{"formula": "Ag2GeP2", "space_group": "I-42d", "property": "Seebeck coefficient against doping and temperature", "of": {"carriers": "electrons"}, "method": {"name": "Boltzmann equation at a constant relaxation time, on HSE06's bands with spin–orbit coupling, as our own script fitted them to its levels and r²SCAN's", "program": "The DFT code and BoltzTraP2 26.3.1", "known_error": "In our tests on five undoped semimetals at 300 K, it had the wrong sign in two, and missed the measured coefficients by 8 to 79 μV/K, while it gave another, Fe₂VAl, a false gap of about 1 eV. In later tests with the DFT code on ScAs and WSi₂, whose bands overlap by over 1 eV, it had the right signs, and missed their small coefficients by up to 7 μV/K. In our tests on 16 doped crystals with gaps under 1 eV in r²SCAN, it missed 66 measured coefficients by 20 μV/K in the median, and nine in ten by under 70."}, "notes": ["BoltzTraP2 interpolated the bands from 108 k-points that symmetry leaves distinct, and misses further points near the edges by about 2 meV.", "Each mass is that of one parabolic band with as many electrons and the same conductivity or Seebeck coefficient. Those are of the electrons alone, and count the undoped crystal's own among them.", "The values without an axis are for grains of all orientations side by side.", "While one sign of carrier conducts, the coefficient depends on how the relaxation time changes with energy, and not on its length. The second set of values has scattering in proportion to the density of states, which in doped crystals missed measurements by more, nearly always falling short, and sometimes had the wrong sign.", "The highest power factor is sought among the dopings of 10¹⁷ to 10²¹ per cm³ that give the coefficient the carriers' own sign, and leave the Fermi level within 0.5 eV of the gap.", "Doping only moves the Fermi level in the static crystal's bands, which is crude at 10²¹ per cm³. Phonon drag and polarons are left out, and whether the crystal can be so doped or so heated isn't calculated."], "caution": "Some of these results are doubtful; see the notes after them.", "structure": {"cell": {"a": 6.686, "c": 8.605}, "sites": [["Ag", "8d", 0.4436, 0.25, 0.125], ["Ge", "4a", 0, 0, 0], ["P", "8d", 0.819, 0.25, 0.125]], "relaxed_in": "r²SCAN", "starting_structure": "a guess, made by putting other elements into another crystal's structure, and relaxing or resizing it with learned potentials"}, "values": {"net_doping_per_cm3": [1e+18, 1e+19, 1e+20, 1e+21], "seebeck_coefficient_microvolt_per_K": {"300 K": [-320, -145, -36, null], "600 K": [-92, -206, -69, null], "900 K": [-41, -167, -99, null]}, "seebeck_coefficient_with_scattering_by_density_of_states_microvolt_per_K": {"300 K": [-279, -114, -21, null], "600 K": [-37, -164, -42, null], "900 K": [-20, -121, -62, null]}, "seebeck_coefficient_by_axis_microvolt_per_K": {"a": {"300 K": [-325, -144, -35, null], "600 K": [-209, -212, -68, null], "900 K": [-144, -208, -98, null]}, "c": {"300 K": [-271, -161, -41, null], "600 K": [203, -160, -79, null], "900 K": [182, 23, -111, null]}}, "conductivity_over_relaxation_time_1e18_per_ohm_m_s": {"300 K": [0.13, 1.3, 12, null], "600 K": [0.41, 1.3, 12, null], "900 K": [1.2, 1.7, 11, null]}, "conductivity_over_relaxation_time_by_axis_1e18_per_ohm_m_s": {"a": {"300 K": [0.18, 1.8, 15, null], "600 K": [0.44, 1.7, 15, null], "900 K": [1.2, 2.1, 15, null]}, "c": {"300 K": [0.036, 0.35, 4.4, null], "600 K": [0.35, 0.43, 4.3, null], "900 K": [1.1, 0.88, 4.3, null]}}, "undoped_seebeck_coefficient_microvolt_per_K": {"300 K": 25, "600 K": -5, "900 K": -18}, "undoped_seebeck_coefficient_with_scattering_by_density_of_states_microvolt_per_K": {"300 K": 120, "600 K": 33, "900 K": -4}, "undoped_seebeck_coefficient_by_axis_microvolt_per_K": {"a": {"300 K": -208, "600 K": -148, "900 K": -126}, "c": {"300 K": 383, "600 K": 244, "900 K": 192}}, "undoped_conductivity_over_relaxation_time_1e18_per_ohm_m_s": {"300 K": 0.028, "600 K": 0.39, "900 K": 1.2}, "undoped_conductivity_over_relaxation_time_by_axis_1e18_per_ohm_m_s": {"a": {"300 K": 0.025, "600 K": 0.38, "900 K": 1.2}, "c": {"300 K": 0.033, "600 K": 0.43, "900 K": 1.2}}, "undoped_carriers_of_each_sign_per_cm3": {"300 K": 9.4e+16, "600 K": 1.5e+18, "900 K": 5e+18}, "fermi_level_above_the_conduction_band_bottom_eV": {"300 K": [-0.04, 0.04, 0.27, null], "600 K": [-0.09, 0.01, 0.27, null], "900 K": [-0.1, -0.03, 0.25, null]}, "conductivity_mass_in_electron_masses": {"300 K": [0.21, 0.22, 0.24, null], "600 K": [0.22, 0.22, 0.24, null], "900 K": [0.23, 0.23, 0.25, null]}, "seebeck_mass_in_electron_masses": {"300 K": [0.28, 0.27, 0.26, null], "600 K": [0.27, 0.27, 0.26, null], "900 K": [0.26, 0.26, 0.26, null]}, "highest_power_factor_over_relaxation_time_1e10_W_per_m_K2_s": {"300 K": 2.7, "600 K": 7.0, "900 K": 12}, "doping_at_that_power_factor_per_cm3": {"300 K": 1e+19, "600 K": 3e+19, "900 K": 6e+19}, "seebeck_coefficient_at_that_power_factor_microvolt_per_K": {"300 K": -140, "600 K": -137, "900 K": -129}, "gap_of_these_bands_eV": 0.19}, "ground_state": {"method": "r²SCAN", "program": "dft", "energy_above_hull_meV_per_atom": 36, "magnetic_order": "none"}, "notes_on_the_results": {"notes": ["The bands are r²SCAN's, corrected by a fit to HSE06's own levels at 48 k-points. Near the edges the fit misses a point that is left out of it by about 15 meV, on average.", "The bands have a gap of 0.19 eV, against an overlap of 0.04 eV in r²SCAN with spin–orbit coupling.", "Within 0.3 eV of their bottom, the conduction bands have minima at Γ (one valley).", "If the real crystal has a gap, even HSE06 may leave it too narrow or closed, since the structure was relaxed without one, which can move the bonds that set it.", "The undoped crystal's own electrons and holes change the coefficient by 10 μV/K or more up to 10¹⁸ per cm³ at 300 K, up to 10¹⁹ at 600 K and up to 10¹⁹ at 900 K, and the second set's often at heavier doping and lower temperature too. Those values hang on the gap, and on giving electrons and holes the same relaxation time.", "The undoped values hang on the gap, and the coefficient above all on the assumption that electrons and holes have the same relaxation time. At 600 K the two sets disagree even in its sign, so the bands alone don't settle it. At 300 K they hold only for a perfect crystal, since a real one's defects can outnumber so few carriers.", "A null Seebeck coefficient at one doping is where the Fermi level would lie over 0.5 eV beyond the gap, which wasn't calculated.", "The remaining notes are on the crystal's structure and ground state.", "The ground state's bands, in r²SCAN, touch or overlap only slightly, and that functional can close a real gap."]}, "run_times": {"this_property": ["r²SCAN+SOC single point with band energies, 5 runs (10 atoms, 7×7×7 k-mesh): from 30 s (bands at 6 k-points) to 62 s (bands at 53 k-points) on 16 vCPUs (Intel Xeon), summing to 3.4 min.", "Gaussian-process model of a hybrid's correction to the bands, 4 runs: 1 s each on 4 vCPUs (Intel Xeon), summing to 4 s.", "HSE06+SOC single point with band energies, 3 runs (10 atoms, 3×3×3 k-mesh, light settings): from 90 s (bands at 18 k-points) to 3.0 min (bands at 12 k-points) on 16 vCPUs, summing to 7.5 min.", "BoltzTraP2, band interpolation and Boltzmann transport (10 atoms, 8 bands, 108 irreducible k-points): 7 s on 4 vCPUs (Intel Xeon).", "BoltzTraP2, band interpolation and search for valleys (10 atoms, 8 bands, 108 irreducible k-points): 8 s on 4 vCPUs (Intel Xeon).", "Together these used 2.9 vCPU-hours."]}}